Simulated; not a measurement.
{"formula": "Cr4O2SeS", "space_group": "Pm", "property": "magnetic ground state among collinear orders", "method": {"name": "r²SCAN", "program": "dft", "known_error": "On insulators without a U in our tests, it told rightly whether a magnet has a net moment or is an antiferromagnet in 124 of 135, missed measured ordered moments by 0.4 μB on average, and gave an order to 9 of 22 that really have none. Its competing phases and elements may have used any of our builds. Put on one zero, their energies agreed within 0.13 meV per atom in nine of ten, but about one magnetic run in fifty ended in another state."}, "notes": ["The moments are spins alone, and a site's is that within a sphere whose radius is about 0.4 of its atom's shortest bond.", "A label such as Cr1 counts that element's sites, in the structure's order.", "r²SCAN puts the magnetic metals Cr, Fe and Co too low in energy beside many of their compounds, so this crystal's energy above the hull may be too high."], "caution": "Some of these results are doubtful; see the notes after them.", "structure": {"cell": {"a": 3.296, "b": 6.18, "c": 5.973, "beta": 104.03}, "sites": [["Cr", "1a", 0, 0, 0], ["Cr", "1b", 0.3632, 0.5, 0.8458], ["Cr", "2c", 0.6787, 0.2546, 0.4116], ["O", "1a", 0.5979, 0, 0.2042], ["O", "1b", 0.7625, 0.5, 0.6315], ["Se", "1a", 0.3524, 0, 0.6696], ["S", "1b", 0.9935, 0.5, 0.16]], "relaxed_in": "r²SCAN", "starting_structure": "a calculated one from the Open Quantum Materials Database"}, "values": {"magnetic_order": "antiferromagnetic", "kind_of_order_is_decided_in_this_method": true, "net_moment_μB_per_formula_unit": 0.0, "site_moments_μB": {"Cr1": [3.01, -3.01], "Cr2": [3.06, -3.06], "Cr3": [2.91, -2.91]}, "list_of_orders": [{"order": "the ground state's order (spins opposed in none of the Cr3–Cr3 pairs at 3.01 Å, all of the Cr1–Cr1 pairs at 3.33 Å, half of the Cr1–Cr3 pairs at 3.34 Å, all of the Cr2–Cr3 pairs at 3.67 Å, all of the Cr1–Cr3 pairs at 3.78 Å, none of the Cr2–Cr3 pairs at 4.96 Å, none of the Cr1–Cr3 pairs at 5.04 Å and half of the Cr2–Cr3 pairs at 5.53 Å)", "energy_meV_per_magnetic_atom": -88}, {"order": "spins opposed in none of the Cr3–Cr3 pairs at 3.01 Å, none of the Cr1–Cr1 pairs at 3.33 Å, all of the Cr1–Cr3 pairs at 3.34 Å, none of the Cr2–Cr3 pairs at 3.67 Å, none of the Cr1–Cr3 pairs at 3.78 Å, none of the Cr2–Cr3 pairs at 4.96 Å, none of the Cr1–Cr3 pairs at 5.04 Å and all of the Cr2–Cr3 pairs at 5.53 Å", "energy_meV_per_magnetic_atom": -69}, {"order": "spins opposed in none of the Cr3–Cr3 pairs at 3.01 Å, all of the Cr1–Cr1 pairs at 3.33 Å, half of the Cr1–Cr3 pairs at 3.34 Å, none of the Cr2–Cr3 pairs at 3.67 Å, all of the Cr1–Cr3 pairs at 3.78 Å, all of the Cr2–Cr3 pairs at 4.96 Å, none of the Cr1–Cr3 pairs at 5.04 Å and half of the Cr2–Cr3 pairs at 5.53 Å", "energy_meV_per_magnetic_atom": -68}, {"order": "parallel spins", "energy_meV_per_magnetic_atom": 0}]}, "ground_state": {"method": "r²SCAN", "program": "dft", "energy_above_hull_meV_per_atom": 161}, "notes_on_the_results": {"notes": ["By their coarse meshes of k-points, the list's energies can be several meV off.", "The crystal's relaxation began in space group Amm2 with 8 atoms in the primitive cell, and didn't keep that symmetry.", "Spins are parallel out to 3.15 Å, and opposed in all of the Cr1–Cr1 pairs at 3.30 Å and in all of the Cr2–Cr2 pairs at 3.30 Å. The spins form alternating (101) layers, 2.6 Å apart. The pairs that Se or S bridges at over 140° are Cr–S–Cr at 4.74 Å (143°) and 5.04 Å (146°), all parallel; and Cr–Se–Cr at 4.86 to 6.18 Å (142 to 145°), all parallel.", "This is the lowest state found from 14 collinear starts. The list's distances and energies, per Cr, are from rougher runs with fewer k-points, on the structure to which parallel spins first relaxed. With the two compared states relaxed and with the full k-points, this state lies 89 meV per Cr below parallel spins. The list leaves out further states, from −67 up. In the list, the states at −69 and 0 are metals.", "Parallel spins gain 15.6 meV per Cr by a distortion that changes the crystal's symmetry, to which an opposed order led, and the comparison allows for that.", "Without a U, the gap in r²SCAN of a compound with moments on an open d shell can be several times too narrow."]}}